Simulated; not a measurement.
{"material": "amorphous SiO₂/largely crystalline HfO₂ with an oxide layer of 50% Ce and 50% Zr", "family": "dipole layers between amorphous silica and largely crystalline hafnia", "design": {"dopant": "Ce", "codopant": "Zr", "share": 50}, "added_cations_1e14_per_cm2": {"Ce": 3.63, "Zr": 3.63}, "method": "Learned potentials made this structure. NEP89 quenched the two films, and PET-MAD relaxed them, and then, with every mass set to 25 u, melted the middle of the stack at 5000 K, held it at 3200 K for 4.5 ps, cooled it to 1400 K in 9 ps and then to 100 K, and relaxed it. r²SCAN at 500 eV (PAW, Γ point, dipole correction) then relaxed it for up to 12 steps, towards 0.12 eV/Å. Atoms tagged 0 stayed where the potentials put them, and those tagged 2 moved as one body. The undoped stacks' and crystalline oxides' values were calculated beforehand in the DFT code, with the same PAW files. A threshold shift is the vacuum step of a blank, which is the same stack with a layer of HfO₂, less this stack's.", "check_against_measurements": "This method missed its check: for six elements, differences between mean shifts were 0.32 V off, where 0.25 was allowed and predicting no change gives 0.44. That supports a large change's direction, and not its size. The other quantities are unchecked. No measured shift was compared for Ce. No measured shift was compared for Zr.", "limits": "There is no silicon channel, gate metal or fixed charge, and the layer was put at the interface by hand. The potentials have no explicit long-range electrostatics. PET-MAD's energies favour large dipoles more than r²SCAN's do, so it probably exaggerates differences between layers. The slab's free faces can set its gap. The melt's height is fixed by an assumed volume for each oxide, which the added thickness mostly repeats.", "note": "This is one small glass. Its step scatters from glass to glass by 0.6 to 1.2 V, depending on the layer, so only the mean of many is a prediction. A state's shares are as the DFT code divides it among the atoms, and another division would give other shares.", "zero_of_the_shifts": "The blank only adds HfO₂ to HfO₂, which should shift nothing, yet its vacuum step lies 0.26 ± 0.05 V from that of the stack with no layer, for an unknown cause. So the zero of these shifts is unsure by about that much, and those from the blank were mostly more negative than the measured ones.", "threshold_shift_of_all_cells_V": {"mean": -0.404, "standard_error": 0.06, "cells": 124, "mean_from_the_stack_with_no_layer": -0.144}, "r2SCAN": {"vacuum_step_hafnia_less_silica_eV": -1.347, "slab_gap_eV": 1.747, "highest_filled_state_shares": {"O": 0.95, "Si": 0.0, "Hf": 0.04, "Ce": 0.0, "Zr": 0.0}, "lowest_empty_state_shares": {"O": 0.04, "Si": 0.0, "Hf": 0.0, "Ce": 0.96, "Zr": 0.0}, "threshold_shift_V": -0.076, "largest_force_left_eV_per_angstrom": 0.056, "dopants": {"Ce": {"effective_coordination_number": 5.34, "oxygen_bond_angstrom": 2.254, "share_of_its_oxygens_on_Si": 0.18, "share_of_its_oxygens_on_Hf": 0.59}, "Zr": {"effective_coordination_number": 5.36, "oxygen_bond_angstrom": 2.071, "share_of_its_oxygens_on_Si": 0.36, "share_of_its_oxygens_on_Hf": 0.45}}, "Si_O_Si_bridges": 42, "oxygens_on_one_Si": 12, "O_O_bonds": 0}, "structure_from_the_learned_potentials": {"cell_angstrom": [10.5, 10.5, 30.0], "elements": "O O Si O O O O O O Si Si O Si Si Si O O O Si O O O Si O O O Si Si O O Si O O O Si O Si O O Si O O O O O Si O Si O Si Si O O Si Si Si O O O O O Si O O O O Si Si O O O O Hf Hf O Hf O O Hf O Hf O O Hf Hf O Hf O Hf O O O O O O Hf O O O O O Hf O Hf O O Hf Hf O O Hf O O O O O O O O O Hf O O O O Hf O O Hf Hf Hf O O Hf O Hf Hf O O O O O Hf O Ce Zr Ce O O O Zr O O O O O O Zr Zr O Ce Ce O O O O O O", "tags": "100001000111110101000100000111101001000111011101100111001001000100101010111212121111222121222211111122111121212122212122121122121111222222221122111111111111111111111111", "positions_angstrom": [[5.2, 4.226, 10.431], [2.27, 1.735, 8.674], [4.449, 5.534, 6.476], [8.019, 7.15, 5.484], [8.524, 3.012, 6.708], [0.012, 5.382, 10.78], [5.318, 6.712, 5.735], [0.569, 9.319, 8.924], [6.514, 10.289, 7.974], [2.787, 0.715, 9.874], [3.187, 7.436, 11.811], [5.836, 9.043, 10.088], [10.278, 2.283, 12.852], [0.856, 10.263, 12.211], [6.81, 8.898, 8.791], [8.92, 2.954, 13.423], [5.598, 1.404, 6.111], [8.337, 8.998, 9.398], [6.651, 0.181, 6.376], [6.735, 7.722, 7.681], [9.37, 0.597, 8.127], [1.971, 10.22, 13.386], [8.494, 4.187, 7.821], [1.124, 5.967, 8.599], [9.398, 8.479, 7.174], [2.342, 7.92, 7.452], [1.857, 1.486, 7.086], [9.679, 3.968, 10.496], [4.234, 0.829, 10.636], [2.507, 7.301, 13.271], [7.825, 4.003, 12.85], [7.057, 4.287, 8.521], [5.756, 10.361, 12.489], [2.818, 5.676, 6.382], [5.484, 4.293, 8.866], [3.639, 3.965, 12.661], [4.62, 2.615, 6.609], [8.17, 0.663, 5.939], [8.886, 5.684, 7.404], [4.955, 9.931, 11.155], [0.205, 8.778, 12.06], [7.394, 6.85, 16.026], [1.88, 10.378, 6.854], [4.294, 6.297, 11.586], [0.013, 2.876, 11.328], [1.458, 5.762, 10.13], [4.791, 5.529, 8.071], [3.941, 4.73, 11.304], [0.596, 8.22, 14.949], [1.972, 9.331, 8.087], [1.638, 6.504, 7.133], [8.262, 4.25, 11.267], [10.098, 0.694, 12.606], [7.239, 5.427, 15.275], [9.27, 1.555, 6.804], [6.573, 7.714, 6.062], [1.955, 7.154, 10.776], [0.367, 1.914, 6.527], [4.869, 4.063, 5.876], [6.351, 3.454, 13.058], [4.868, 2.918, 8.21], [9.285, 6.987, 6.522], [3.149, 9.836, 9.079], [0.96, 2.473, 13.929], [9.59, 3.572, 8.849], [6.321, 9.27, 5.589], [5.555, 0.197, 14.075], [9.541, 9.507, 8.43], [1.597, 0.456, 10.927], [3.066, 2.214, 6.289], [2.594, 4.648, 10.374], [0.346, 6.641, 6.131], [6.318, 1.739, 19.283], [8.67, 10.081, 20.121], [10.051, 0.986, 20.9], [3.158, 0.735, 22.979], [6.745, 0.461, 20.89], [8.407, 9.826, 22.5], [5.395, 9.144, 20.369], [6.656, 7.422, 24.514], [8.371, 5.013, 20.327], [7.298, 8.589, 19.852], [6.325, 9.462, 16.946], [7.13, 7.772, 17.803], [10.157, 5.982, 22.99], [3.153, 4.608, 24.464], [8.41, 3.318, 24.087], [2.558, 0.376, 20.655], [4.908, 8.569, 24.085], [4.655, 5.337, 18.524], [1.408, 7.098, 22.698], [4.906, 1.853, 22.694], [4.908, 7.101, 22.696], [3.155, 9.859, 24.447], [3.673, 8.142, 20.626], [9.462, 4.896, 17.384], [2.808, 7.239, 16.468], [0.73, 5.482, 14.217], [10.103, 5.9, 20.971], [10.425, 9.13, 19.756], [10.156, 7.421, 24.513], [3.157, 5.982, 22.991], [3.23, 5.454, 20.839], [1.289, 5.103, 20.147], [1.973, 3.235, 19.569], [8.138, 0.9, 18.709], [6.656, 5.985, 22.988], [1.154, 1.462, 19.798], [10.161, 2.168, 24.507], [1.537, 7.038, 19.611], [8.407, 8.572, 24.085], [4.894, 0.158, 19.235], [8.412, 4.577, 22.508], [1.411, 1.852, 22.688], [1.403, 9.824, 22.5], [8.745, 9.049, 17.528], [6.66, 9.864, 24.457], [0.621, 0.751, 18.098], [4.913, 9.825, 22.501], [10.162, 4.61, 24.465], [1.826, 8.894, 20.519], [3.157, 2.165, 24.514], [6.595, 5.942, 20.898], [3.065, 1.764, 17.298], [4.903, 4.574, 22.508], [4.907, 3.318, 24.089], [2.12, 10.1, 16.151], [6.658, 4.611, 24.459], [3.314, 7.052, 18.494], [5.103, 4.666, 20.365], [1.676, 5.524, 15.992], [2.15, 5.246, 18.116], [8.406, 7.101, 22.696], [10.159, 0.733, 22.981], [6.657, 2.171, 24.51], [1.408, 8.568, 24.085], [6.657, 0.736, 22.982], [3.16, 7.418, 24.516], [10.157, 9.862, 24.456], [8.409, 1.852, 22.694], [9.726, 0.59, 15.923], [7.012, 3.508, 20.057], [1.41, 3.317, 24.086], [1.408, 4.573, 22.505], [0.44, 8.94, 17.336], [2.622, 8.859, 14.638], [0.997, 1.69, 15.941], [7.976, 5.428, 13.738], [5.699, 5.012, 15.141], [3.8, 8.896, 11.649], [4.701, 3.53, 14.258], [6.082, 1.564, 17.277], [2.467, 9.059, 18.496], [0.046, 6.478, 16.942], [0.505, 3.823, 16.569], [4.712, 1.544, 14.473], [8.046, 4.311, 16.153], [7.776, 0.349, 16.594], [3.41, 3.633, 17.944], [4.575, 9.546, 14.785], [10.489, 7.065, 13.267], [4.302, 10.465, 17.14], [7.009, 0.317, 14.747], [5.178, 7.951, 18.573], [9.906, 4.126, 19.213], [3.227, 4.115, 15.865], [8.134, 6.054, 18.607], [4.606, 2.902, 19.496]]}, "structure_after_r2SCAN": {"cell_angstrom": [10.5, 10.5, 30.0], "elements": "O O Si O O O O O O Si Si O Si Si Si O O O Si O O O Si O O O Si Si O O Si O O O Si O Si O O Si O O O O O Si O Si O Si Si O O Si Si Si O O O O O Si O O O O Si Si O O O O Hf Hf O Hf O O Hf O Hf O O Hf Hf O Hf O Hf O O O O O O Hf O O O O O Hf O Hf O O Hf Hf O O Hf O O O O O O O O O Hf O O O O Hf O O Hf Hf Hf O O Hf O Hf Hf O O O O O Hf O Ce Zr Ce O O O Zr O O O O O O Zr Zr O Ce Ce O O O O O O", "tags": "100001000111110101000100000111101001000111011101100111001001000100101010111212121111222121222211111122111121212122212122121122121111222222221122111111111111111111111111", "positions_angstrom": [[5.236, 4.237, 10.434], [2.27, 1.735, 8.674], [4.449, 5.534, 6.476], [8.019, 7.15, 5.484], [8.524, 3.012, 6.708], [0.094, 5.422, 10.783], [5.318, 6.712, 5.735], [0.569, 9.319, 8.924], [6.514, 10.289, 7.974], [2.822, 0.726, 9.862], [3.261, 7.493, 11.757], [5.824, 9.027, 10.076], [10.384, 2.327, 12.775], [0.944, 10.299, 12.243], [6.81, 8.898, 8.791], [9.039, 2.999, 13.356], [5.598, 1.404, 6.111], [8.335, 9.002, 9.4], [6.651, 0.181, 6.376], [6.735, 7.722, 7.681], [9.37, 0.597, 8.127], [2.049, 10.322, 13.438], [8.494, 4.187, 7.821], [1.124, 5.967, 8.599], [9.398, 8.479, 7.174], [2.342, 7.92, 7.452], [1.857, 1.486, 7.086], [9.76, 4.016, 10.456], [4.282, 0.854, 10.595], [2.595, 7.302, 13.221], [7.965, 4.06, 12.779], [7.057, 4.287, 8.521], [5.912, 10.436, 12.396], [2.818, 5.676, 6.382], [5.484, 4.293, 8.866], [3.777, 4.119, 12.727], [4.62, 2.615, 6.609], [8.17, 0.663, 5.939], [8.886, 5.684, 7.404], [5.017, 9.98, 11.136], [0.343, 8.794, 12.11], [7.703, 6.857, 15.944], [1.88, 10.378, 6.854], [4.4, 6.388, 11.516], [0.089, 2.894, 11.248], [1.526, 5.826, 10.126], [4.791, 5.529, 8.071], [4.021, 4.81, 11.319], [0.836, 8.291, 14.979], [1.972, 9.331, 8.087], [1.638, 6.504, 7.133], [8.348, 4.32, 11.205], [10.175, 0.731, 12.598], [7.521, 5.412, 15.25], [9.27, 1.555, 6.804], [6.573, 7.714, 6.062], [2.073, 7.244, 10.673], [0.367, 1.914, 6.527], [4.869, 4.063, 5.876], [6.492, 3.512, 12.965], [4.868, 2.918, 8.21], [9.285, 6.987, 6.522], [3.149, 9.836, 9.079], [1.103, 2.555, 13.797], [9.59, 3.572, 8.849], [6.321, 9.27, 5.589], [5.787, 0.23, 13.996], [9.541, 9.507, 8.43], [1.668, 0.476, 10.948], [3.066, 2.214, 6.289], [2.654, 4.714, 10.42], [0.346, 6.641, 6.131], [6.695, 1.754, 19.158], [9.047, 10.123, 20.04], [10.428, 1.042, 20.779], [3.568, 0.792, 22.858], [7.138, 0.503, 20.776], [8.818, 9.884, 22.379], [5.784, 9.167, 20.281], [7.067, 7.478, 24.392], [8.768, 5.015, 20.226], [7.695, 8.614, 19.766], [6.664, 9.44, 16.848], [7.502, 7.769, 17.745], [10.568, 6.039, 22.869], [3.564, 4.665, 24.342], [8.821, 3.375, 23.965], [2.906, 0.447, 20.485], [5.319, 8.626, 23.963], [5.02, 5.339, 18.395], [1.819, 7.156, 22.576], [5.316, 1.91, 22.572], [5.318, 7.158, 22.574], [3.566, 9.916, 24.326], [4.044, 8.204, 20.567], [9.84, 4.869, 17.298], [3.132, 7.281, 16.34], [0.878, 5.534, 14.21], [10.498, 5.939, 20.846], [10.81, 9.189, 19.647], [10.566, 7.478, 24.392], [3.568, 6.039, 22.869], [3.636, 5.514, 20.704], [1.693, 5.166, 20.038], [2.361, 3.289, 19.456], [8.503, 0.886, 18.584], [7.067, 6.042, 22.866], [1.5, 1.528, 19.648], [10.572, 2.225, 24.385], [1.925, 7.104, 19.494], [8.818, 8.629, 23.964], [5.289, 0.162, 19.126], [8.823, 4.634, 22.386], [1.822, 1.909, 22.567], [1.813, 9.881, 22.378], [9.103, 9.032, 17.42], [7.07, 9.921, 24.335], [1.003, 0.78, 17.956], [5.323, 9.882, 22.38], [10.573, 4.668, 24.343], [2.22, 8.96, 20.416], [3.568, 2.222, 24.392], [6.994, 5.967, 20.775], [3.439, 1.787, 17.175], [5.314, 4.632, 22.386], [5.317, 3.375, 23.967], [2.472, 10.104, 16.068], [7.068, 4.668, 24.337], [3.685, 7.08, 18.382], [5.509, 4.69, 20.237], [1.998, 5.559, 15.894], [2.517, 5.296, 18.004], [8.816, 7.158, 22.574], [10.57, 0.79, 22.859], [7.068, 2.228, 24.388], [1.818, 8.625, 23.963], [7.068, 0.792, 22.86], [3.57, 7.476, 24.395], [10.567, 9.919, 24.334], [8.819, 1.909, 22.572], [10.05, 0.581, 15.831], [7.394, 3.517, 19.949], [1.821, 3.374, 23.965], [1.818, 4.63, 22.384], [0.79, 8.975, 17.262], [2.882, 8.893, 14.519], [1.335, 1.684, 15.754], [8.156, 5.463, 13.678], [5.993, 4.946, 15.205], [3.867, 8.978, 11.74], [4.93, 3.555, 14.23], [6.449, 1.575, 17.156], [2.892, 9.099, 18.383], [0.39, 6.465, 16.876], [0.887, 3.804, 16.492], [4.922, 1.551, 14.436], [8.412, 4.32, 16.067], [8.089, 0.331, 16.477], [3.762, 3.658, 17.852], [4.835, 9.545, 14.685], [10.524, 7.137, 13.406], [4.612, 10.476, 17.049], [7.254, 0.327, 14.638], [5.559, 7.94, 18.527], [10.281, 4.1, 19.129], [3.506, 4.138, 15.77], [8.512, 6.044, 18.497], [4.991, 2.923, 19.368]]}, "run_times": ["melt and quench of 2 cells with the learned potential PET-MAD, 64 runs (168 atoms): 3,961 to 6,236 s each on 4 vCPUs (AMD EPYC, Intel Xeon).", "r²SCAN relaxation, 126 runs (168 atoms): 419 to 7,261 s each on 16 vCPUs (AMD EPYC, Intel Xeon).", "HSE06 single point, 4 runs (168 atoms): 572 to 2,660 s each on 16 vCPUs (AMD EPYC, Intel Xeon).", "r²SCAN relaxation, with no result as it passed its time limit: 21,604 s on 16 vCPUs (AMD EPYC)."]}